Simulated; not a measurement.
{"formula": "BiTeBr", "space_group": "P6_3mc", "property": "effective masses", "method": {"name": "r²SCAN+rVV10 without spin–orbit coupling or phonons, as the bare bands' conductivity masses, averaged over each edge's carriers at 300 K", "program": "The DFT code and BoltzTraP2 26.3.1", "known_error": "In our tests on two lead chalcogenides, of whose gaps spin–orbit coupling takes much, masses without it were about four times the measured ones or more."}, "notes": ["A carrier's mass is the harmonic mean over directions.", "The distance to the next band is the least at one k-point, among the states within 0.1 eV of the edge.", "Coordinates of k are in the reciprocal axes of the conventional cell.", "The remaining notes are on the crystal's structure and ground state.", "The ground state's two gaps alone don't show whether spin–orbit coupling has inverted the bands.", "Without spin–orbit coupling, the gap in r²SCAN+rVV10 of a compound of Pb, Bi or Po can be far wider than the real one, as it is in PbTe and Bi₂Te₃.", "With spin–orbit coupling a gap in r²SCAN+rVV10 is usually too narrow, unless the bands are inverted, so it needn't be nearer the real one than the gap without."], "caution": "Some of these results are doubtful; see the notes after them.", "values": {"electron_mass_mₑ": 0.24, "electron_masses_by_direction_mₑ": {"in the ab plane": 0.18, "along c": 0.84}, "electron_density_of_states_mass_mₑ": 0.28, "effective_density_of_conduction_states_at_300_K_per_cm3": 3.7e+18, "conduction_bottom_at": "Γ", "distance_to_the_next_conduction_band_eV": 0.2, "hole_mass_mₑ": 0.85, "hole_masses_by_direction_mₑ": {"in the ab plane": 1.0, "along c": 0.64}, "hole_density_of_states_mass_mₑ": 1.6, "effective_density_of_valence_states_at_300_K_per_cm3": 5e+19, "valence_top_at": "near k = (0.03, 0.03, 0)", "distance_to_the_next_valence_band_eV": 0.41}, "measured": ["Measured on BiTeBr (P3m1): electron mass 0.16 m_e (in the basal plane, Shubnikov-de Haas oscillations)."], "structure": {"cell": {"a": 4.281, "c": 13.273}, "sites": [["Bi", "2b", "1/3", "2/3", 0], ["Te", "2b", "1/3", "2/3", 0.3691], ["Br", "2a", 0, 0, 0.141]], "relaxed_in": "r²SCAN+rVV10", "starting_structure": "a calculated one from the Alexandria database"}, "ground_state": {"method": "r²SCAN+rVV10", "program": "dft", "energy_above_hull_meV_per_atom": 0, "magnetic_order": "none"}, "notes_on_the_results": {"notes": ["Spin–orbit coupling, which is left out, takes much of HSE06's gap, so the real masses may be far from these, and even several times lighter."]}, "run_times": {"this_property": ["r²SCAN+rVV10 single point with band energies, 4 runs (6 atoms, 54 k-points): from 12 s (bands at 41 k-points) to 26 s (bands at 88 k-points) on 4 vCPUs (Intel Xeon), summing to 78 s.", "r²SCAN+rVV10 single point with band energies, 2 runs (6 atoms, 54 k-points, bands at 320 k-points): 12 to 17 s each on 16 vCPUs (Intel Xeon).", "BoltzTraP2, band interpolation and Boltzmann transport (6 atoms, 4 bands, 231 irreducible k-points): 21 s on 4 vCPUs (AMD EPYC).", "Together these used 14 vCPU-minutes."]}}